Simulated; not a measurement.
{"material": "amorphous SiO₂/largely crystalline HfO₂ with an oxide layer of 75% Ga and 25% Ti", "family": "dipole layers between amorphous silica and largely crystalline hafnia", "design": {"dopant": "Ga", "codopant": "Ti", "share": 25}, "added_cations_1e14_per_cm2": {"Ga": 5.44, "Ti": 1.81}, "method": "Learned potentials made this structure. NEP89 quenched the two films, and PET-MAD relaxed them, and then, with every mass set to 25 u, melted the middle of the stack at 5000 K, held it at 3200 K for 4.5 ps, cooled it to 1400 K in 9 ps and then to 100 K, and relaxed it. r²SCAN at 500 eV (PAW, Γ point, dipole correction) then relaxed it for up to 12 steps, towards 0.12 eV/Å. Atoms tagged 0 stayed where the potentials put them, and those tagged 2 moved as one body. The undoped stacks' and crystalline oxides' values were calculated beforehand in the DFT code, with the same PAW files. A threshold shift is the vacuum step of a blank, which is the same stack with a layer of HfO₂, less this stack's.", "check_against_measurements": "This method missed its check: for six elements, differences between mean shifts were 0.32 V off, where 0.25 was allowed and predicting no change gives 0.44. That supports a large change's direction, and not its size. The other quantities are unchecked. No measured shift was compared for Ga. Measured with Ti alone, in other stacks: about +0.25 V for 1 nm of its oxide (Maeng et al., Applied Physics Letters 96, 082905, 2010).", "limits": "There is no silicon channel, gate metal or fixed charge, and the layer was put at the interface by hand. The potentials have no explicit long-range electrostatics. PET-MAD's energies favour large dipoles more than r²SCAN's do, so it probably exaggerates differences between layers. The slab's free faces can set its gap. The melt's height is fixed by an assumed volume for each oxide, which the added thickness mostly repeats.", "note": "This is one small glass. Its step scatters from glass to glass by 0.6 to 1.2 V, depending on the layer, so only the mean of many is a prediction. A state's shares are as the DFT code divides it among the atoms, and another division would give other shares.", "zero_of_the_shifts": "The blank only adds HfO₂ to HfO₂, which should shift nothing, yet its vacuum step lies 0.26 ± 0.05 V from that of the stack with no layer, for an unknown cause. So the zero of these shifts is unsure by about that much, and those from the blank were mostly more negative than the measured ones.", "threshold_shift_of_all_cells_V": {"mean": 0.077, "standard_error": 0.066, "cells": 128, "mean_from_the_stack_with_no_layer": 0.342}, "r2SCAN": {"vacuum_step_hafnia_less_silica_eV": -1.921, "slab_gap_eV": 3.344, "highest_filled_state_shares": {"Si": 0.03, "O": 0.96, "Hf": 0.01, "Ga": 0.01, "Ti": 0.0}, "lowest_empty_state_shares": {"Si": 0.0, "O": 0.19, "Hf": 0.05, "Ga": 0.0, "Ti": 0.76}, "threshold_shift_V": 0.055, "largest_force_left_eV_per_angstrom": 0.085, "dopants": {"Ga": {"effective_coordination_number": 4.02, "oxygen_bond_angstrom": 1.865, "share_of_its_oxygens_on_Si": 0.55, "share_of_its_oxygens_on_Hf": 0.64}, "Ti": {"effective_coordination_number": 3.79, "oxygen_bond_angstrom": 1.879, "share_of_its_oxygens_on_Si": 0.25, "share_of_its_oxygens_on_Hf": 0.75}}, "Si_O_Si_bridges": 39, "oxygens_on_one_Si": 18, "O_O_bonds": 0}, "structure_from_the_learned_potentials": {"cell_angstrom": [10.5, 10.5, 29.0], "elements": "Si O O O O Si O Si O O O O O O O O Si O O O O Si Si O Si Si Si Si O O O O O O O O O Si O O O Si Si O O O Si O Si Si Si Si O O Si O O O O O O O Si Si O O Si Si O Si O O O O O O O Hf O O O O O O Hf Hf Hf Hf Hf Hf Hf O O Hf Hf Hf Hf Hf Hf Hf Hf Hf Hf O O O O O Hf O O O Hf O O Hf O O O O O O O O O O O O O Hf O O Hf O O O O O Hf O O O O O Ga O O O Ti O Ga Ga Ga O O O O Ti O O Ga O O Ga O", "tags": "000001100110010111111111100010001000000110111110011101001001010011111110221112121112121112222121111112212212211121221112221222122211222211122112111111111111111111111", "positions_angstrom": [[9.438, 1.567, 7.499], [3.667, 6.087, 7.659], [10.252, 8.343, 5.879], [7.912, 2.169, 7.652], [0.241, 3.894, 8.78], [1.669, 0.633, 11.157], [2.38, 3.531, 16.184], [0.986, 3.529, 7.407], [6.335, 0.138, 7.414], [8.936, 8.812, 13.028], [7.222, 1.424, 14.052], [3.45, 8.221, 9.182], [4.907, 9.695, 5.522], [9.12, 3.518, 10.449], [9.073, 8.654, 8.378], [2.508, 0.331, 14.581], [1.02, 6.693, 11.515], [5.324, 2.15, 11.932], [8.86, 9.961, 15.855], [5.215, 5.655, 12.24], [0.136, 8.703, 17.856], [7.624, 8.635, 12.129], [1.103, 10.365, 13.964], [0.251, 5.307, 11.21], [9.327, 5.16, 10.437], [6.342, 1.71, 7.769], [2.511, 9.424, 8.592], [1.383, 8.343, 6.082], [6.56, 7.667, 12.876], [2.467, 2.821, 7.529], [5.47, 8.047, 7.462], [5.261, 2.635, 6.953], [3.449, 2.929, 13.708], [9.355, 0.16, 6.719], [1.267, 4.969, 6.733], [10.402, 2.577, 6.643], [9.43, 6.233, 9.119], [3.481, 10.419, 5.934], [10.253, 1.352, 8.893], [1.872, 10.289, 9.796], [5.245, 6.452, 9.658], [2.72, 5.62, 6.412], [5.467, 2.981, 10.538], [8.197, 5.788, 11.456], [5.932, 1.998, 9.334], [4.771, 0.576, 13.759], [2.738, 4.044, 14.638], [7.583, 8.795, 6.133], [6.082, 9.27, 6.598], [6.377, 0.146, 13.649], [4.058, 1.732, 12.801], [9.332, 7.782, 9.7], [2.229, 6.995, 5.648], [1.046, 10.221, 12.344], [9.071, 9.065, 6.79], [2.196, 9.582, 5.363], [2.921, 0.605, 17.127], [1.453, 8.596, 7.688], [3.56, 4.339, 5.746], [10.426, 0.94, 14.318], [3.37, 10.364, 7.574], [2.598, 6.496, 11.342], [4.518, 7.212, 8.471], [3.714, 2.834, 6.432], [0.857, 2.041, 10.971], [0.218, 7.846, 10.629], [9.634, 0.832, 15.712], [6.818, 5.168, 12.09], [4.109, 3.814, 10.254], [10.384, 2.682, 9.858], [6.175, 9.529, 14.916], [3.457, 1.497, 5.503], [0.288, 9.808, 21.61], [3.792, 2.035, 21.818], [0.469, 6.196, 18.259], [0.183, 1.139, 16.93], [8.929, 0.474, 19.108], [7.291, 0.562, 23.199], [5.582, 3.42, 20.035], [7.286, 9.808, 21.612], [7.853, 5.76, 17.726], [5.677, 8.377, 19.793], [2.027, 3.944, 19.98], [5.538, 6.969, 23.63], [7.321, 4.589, 19.451], [3.79, 0.561, 23.197], [9.236, 2.188, 18.154], [7.177, 9.795, 19.513], [1.987, 7.687, 17.909], [2.039, 8.4, 22.095], [9.039, 3.153, 22.114], [9.037, 4.527, 23.584], [2.04, 1.712, 23.634], [9.142, 7.246, 18.38], [5.539, 8.399, 22.094], [0.308, 9.954, 19.474], [5.2, 6.799, 14.022], [7.593, 5.353, 15.697], [5.297, 7.394, 18.076], [3.913, 4.531, 19.505], [4.036, 10.201, 15.692], [7.288, 5.819, 23.209], [3.788, 5.819, 23.208], [5.916, 0.637, 19.186], [9.038, 6.968, 23.63], [5.537, 9.773, 23.561], [1.508, 6.609, 16.067], [2.037, 4.527, 23.583], [5.54, 3.151, 22.115], [8.998, 5.899, 19.887], [7.068, 5.198, 13.715], [6.323, 3.899, 15.952], [0.288, 5.818, 23.208], [5.661, 5.711, 19.108], [3.787, 4.559, 21.629], [0.29, 0.562, 23.198], [1.198, 4.504, 14.361], [8.563, 2.011, 16.188], [3.808, 8.566, 17.137], [0.288, 4.56, 21.628], [5.538, 4.527, 23.583], [7.289, 4.561, 21.628], [5.421, 1.202, 16.477], [0.289, 2.037, 21.819], [9.042, 9.772, 23.562], [2.038, 6.968, 23.628], [3.776, 2.879, 18.307], [3.789, 7.283, 21.813], [0.288, 7.282, 21.811], [9.039, 8.398, 22.095], [9.16, 3.337, 19.92], [1.235, 1.219, 19.183], [2.041, 3.151, 22.114], [9.04, 1.711, 23.636], [7.288, 7.282, 21.812], [7.291, 2.037, 21.82], [0.817, 6.998, 13.158], [7.287, 2.924, 18.234], [0.205, 4.69, 19.578], [5.542, 1.712, 23.637], [2.04, 9.774, 23.563], [1.835, 8.573, 19.774], [9.035, 8.577, 19.942], [3.784, 9.807, 21.61], [9.912, 7.917, 14.2], [0.86, 8.931, 14.724], [0.315, 3.574, 17.833], [3.538, 5.496, 14.465], [2.056, 1.981, 17.7], [9.51, 4.75, 15.756], [6.756, 2.204, 15.614], [2.216, 7.117, 14.438], [5.481, 2.08, 18.23], [3.744, 8.169, 14.353], [3.092, 1.073, 11.734], [6.811, 10.064, 12.221], [8.704, 7.308, 15.485], [0.713, 4.79, 16.153], [5.998, 6.85, 15.934], [3.38, 6.322, 18.505], [4.067, 5.571, 10.751], [6.654, 3.978, 11.009], [8.071, 8.29, 10.614], [7.549, 8.733, 15.888], [7.263, 8.493, 17.757]]}, "structure_after_r2SCAN": {"cell_angstrom": [10.5, 10.5, 29.0], "elements": "Si O O O O Si O Si O O O O O O O O Si O O O O Si Si O Si Si Si Si O O O O O O O O O Si O O O Si Si O O O Si O Si Si Si Si O O Si O O O O O O O Si Si O O Si Si O Si O O O O O O O Hf O O O O O O Hf Hf Hf Hf Hf Hf Hf O O Hf Hf Hf Hf Hf Hf Hf Hf Hf Hf O O O O O Hf O O O Hf O O Hf O O O O O O O O O O O O O Hf O O Hf O O O O O Hf O O O O O Ga O O O Ti O Ga Ga Ga O O O O Ti O O Ga O O Ga O", "tags": "000001100110010111111111100010001000000110111110011101001001010011111110221112121112121112222121111112212212211121221112221222122211222211122112111111111111111111111", "positions_angstrom": [[9.438, 1.567, 7.499], [3.667, 6.087, 7.659], [10.252, 8.343, 5.879], [7.912, 2.169, 7.652], [0.241, 3.894, 8.78], [1.754, 0.648, 11.14], [2.575, 3.503, 16.148], [0.986, 3.529, 7.407], [6.335, 0.138, 7.414], [9.068, 8.774, 13.067], [7.384, 1.395, 13.986], [3.45, 8.221, 9.182], [4.907, 9.695, 5.522], [9.171, 3.505, 10.478], [9.073, 8.654, 8.378], [2.704, 0.292, 14.501], [1.118, 6.669, 11.456], [5.458, 2.097, 11.908], [9.062, 9.85, 15.785], [5.328, 5.662, 12.199], [0.389, 8.616, 17.735], [7.782, 8.608, 12.132], [1.296, 10.312, 13.914], [0.326, 5.299, 11.161], [9.39, 5.145, 10.413], [6.342, 1.71, 7.769], [2.511, 9.424, 8.592], [1.383, 8.343, 6.082], [6.72, 7.639, 12.867], [2.467, 2.821, 7.529], [5.47, 8.047, 7.462], [5.261, 2.635, 6.953], [3.662, 2.865, 13.719], [9.355, 0.16, 6.719], [1.267, 4.969, 6.733], [10.402, 2.577, 6.643], [9.43, 6.233, 9.119], [3.481, 10.419, 5.934], [10.253, 1.352, 8.893], [1.901, 10.323, 9.771], [5.284, 6.442, 9.627], [2.72, 5.62, 6.412], [5.52, 2.952, 10.528], [8.274, 5.77, 11.44], [5.933, 1.961, 9.326], [4.936, 0.498, 13.696], [2.948, 3.998, 14.605], [7.583, 8.795, 6.133], [6.082, 9.27, 6.598], [6.548, 0.113, 13.599], [4.197, 1.668, 12.776], [9.422, 7.776, 9.671], [2.229, 6.995, 5.648], [1.193, 10.17, 12.3], [9.071, 9.065, 6.79], [2.196, 9.582, 5.363], [3.104, 0.521, 17.045], [1.453, 8.596, 7.688], [3.56, 4.339, 5.746], [10.611, 0.872, 14.268], [3.37, 10.364, 7.574], [2.694, 6.463, 11.323], [4.518, 7.212, 8.471], [3.714, 2.834, 6.432], [0.919, 2.041, 10.96], [0.337, 7.826, 10.558], [9.826, 0.726, 15.657], [6.906, 5.13, 12.042], [4.149, 3.774, 10.302], [10.413, 2.667, 9.863], [6.363, 9.487, 14.862], [3.457, 1.497, 5.503], [0.533, 9.695, 21.486], [4.037, 1.921, 21.694], [0.722, 6.108, 18.168], [0.378, 1.029, 16.87], [9.166, 0.378, 19.041], [7.536, 0.449, 23.075], [5.808, 3.309, 19.91], [7.532, 9.695, 21.488], [8.069, 5.662, 17.631], [5.927, 8.27, 19.704], [2.262, 3.829, 19.847], [5.784, 6.856, 23.506], [7.554, 4.5, 19.333], [4.035, 0.447, 23.073], [9.456, 2.086, 18.072], [7.432, 9.684, 19.404], [2.234, 7.596, 17.804], [2.284, 8.286, 21.97], [9.285, 3.039, 21.99], [9.283, 4.413, 23.459], [2.286, 1.599, 23.51], [9.39, 7.146, 18.244], [5.784, 8.286, 21.97], [0.539, 9.85, 19.353], [5.358, 6.765, 13.981], [7.782, 5.268, 15.61], [5.529, 7.302, 17.994], [4.144, 4.439, 19.391], [4.231, 10.128, 15.618], [7.534, 5.705, 23.085], [4.034, 5.706, 23.084], [6.164, 0.52, 19.1], [9.284, 6.855, 23.505], [5.783, 9.66, 23.437], [1.681, 6.532, 15.963], [2.282, 4.413, 23.459], [5.785, 3.038, 21.991], [9.235, 5.804, 19.762], [7.173, 5.13, 13.663], [6.518, 3.827, 15.911], [0.534, 5.705, 23.083], [5.888, 5.612, 19.016], [4.032, 4.446, 21.505], [0.535, 0.449, 23.073], [1.402, 4.408, 14.283], [8.754, 1.897, 16.124], [4.044, 8.484, 17.058], [0.533, 4.447, 21.504], [5.784, 4.414, 23.459], [7.535, 4.448, 21.504], [5.627, 1.115, 16.419], [0.534, 1.924, 21.695], [9.287, 9.658, 23.438], [2.283, 6.855, 23.504], [4.007, 2.765, 18.214], [4.034, 7.169, 21.688], [0.533, 7.169, 21.687], [9.284, 8.284, 21.97], [9.394, 3.244, 19.818], [1.461, 1.134, 19.12], [2.286, 3.038, 21.99], [9.285, 1.598, 23.512], [7.534, 7.168, 21.687], [7.536, 1.923, 21.696], [0.937, 6.95, 13.107], [7.518, 2.818, 18.149], [0.44, 4.595, 19.463], [5.787, 1.598, 23.512], [2.285, 9.66, 23.438], [2.069, 8.464, 19.666], [9.291, 8.463, 19.816], [4.029, 9.694, 21.485], [10.103, 7.878, 14.184], [1.076, 8.876, 14.675], [0.509, 3.488, 17.728], [3.717, 5.455, 14.423], [2.286, 1.912, 17.659], [9.684, 4.626, 15.649], [6.955, 2.131, 15.574], [2.374, 7.093, 14.345], [5.711, 1.972, 18.174], [3.907, 8.136, 14.3], [3.182, 1.094, 11.708], [6.983, 10.035, 12.177], [8.938, 7.216, 15.482], [0.889, 4.709, 16.052], [6.231, 6.811, 15.869], [3.612, 6.225, 18.4], [4.152, 5.543, 10.731], [6.71, 3.968, 10.943], [8.212, 8.274, 10.63], [7.73, 8.635, 15.795], [7.497, 8.399, 17.673]]}, "run_times": ["melt and quench of 2 cells with the learned potential PET-MAD, 64 runs (165 atoms): 2,139 to 5,651 s each on 4 vCPUs (AMD EPYC, Intel Xeon).", "r²SCAN relaxation, 128 runs (165 atoms): 107 to 778 s each on 16 vCPUs (AMD EPYC, Intel Xeon).", "HSE06 single point, 4 runs (165 atoms): 545 to 797 s each on 16 vCPUs (AMD EPYC)."]}